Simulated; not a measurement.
{"formula": "Pb3(XeF2)11(PF6)6", "space_group": "C2/m", "property": "effective masses", "method": {"name": "r²SCAN+rVV10 without spin–orbit coupling or phonons, as the bare bands' conductivity masses, averaged over each edge's carriers at 300 K", "program": "The DFT code and BoltzTraP2 26.3.1"}, "notes": ["The layers lie in the ab plane.", "A carrier's mass is the harmonic mean over directions.", "The distance to the next band is the least at one k-point, among the states within 0.1 eV of the edge.", "A density-of-states mass gives the effective density of states at 300 K, and can lie under the conductivity mass where a band isn't parabolic.", "Spin–orbit coupling on its heavy atoms can change the masses markedly.", "Coordinates of k are in the reciprocal axes of the conventional cell.", "The remaining notes are on the crystal's structure and ground state.", "Without spin–orbit coupling, the gap in r²SCAN+rVV10 of a halide of Tl or Pb is typically about 10% too narrow.", "With spin–orbit coupling a gap in r²SCAN+rVV10 is usually too narrow, so it needn't be nearer the real one than the gap without."], "caution": "Some of these results are doubtful; see the notes after them.", "structure": {"cell": {"a": 12.777, "b": 11.414, "c": 18.087, "beta": 106.41}, "sites": [["Pb", "2a", 0, 0, 0], ["Pb", "4i", 0.381, 0, 0.6404], ["P", "4i", 0.1577, 0, 0.4419], ["P", "4i", 0.2053, 0, 0.8005], ["P", "4i", 0.3388, 0, 0.1937], ["Xe", "2b", 0, 0.5, 0], ["Xe", "4e", 0.25, 0.25, 0], ["Xe", "8j", 0.0681, 0.2216, 0.1993], ["Xe", "8j", 0.1147, 0.2669, 0.6], ["F", "4g", 0, 0.3239, 0], ["F", "4i", 0.0344, 0, 0.3898], ["F", "4i", 0.1025, 0, 0.8351], ["F", "4i", 0.1214, 0, 0.5203], ["F", "4i", 0.2025, 0, 0.3673], ["F", "4i", 0.2257, 0, 0.2154], ["F", "4i", 0.2888, 0, 0.4967], ["F", "4i", 0.2775, 0, 0.1021], ["F", "4i", 0.3119, 0, 0.765], ["F", "4i", 0.4043, 0, 0.2869], ["F", "4i", 0.4565, 0, 0.176], ["F", "8j", 0.0194, 0.3722, 0.4281], ["F", "8j", 0.0435, 0.3048, 0.2907], ["F", "8j", 0.0932, 0.1393, 0.1064], ["F", "8j", 0.1306, 0.1314, 0.9612], ["F", "8j", 0.161, 0.359, 0.8061], ["F", "8j", 0.1498, 0.1003, 0.7402], ["F", "8j", 0.1611, 0.1414, 0.4436], ["F", "8j", 0.2486, 0.1659, 0.6261], ["F", "8j", 0.2338, 0.4007, 0.1386]], "relaxed_in": "r²SCAN+rVV10", "starting_structure": "a measured one from the Crystallography Open Database"}, "values": {"electron_mass_mₑ": 1.5, "electron_masses_by_direction_mₑ": {"along b": 1.2, "along a": 1.2, "normal to the ab plane": 2.6}, "electron_mass_within_layers_mₑ": 1.2, "electron_density_of_states_mass_mₑ": 1.4, "effective_density_of_conduction_states_at_300_K_per_cm3": 4.2e+19, "conduction_bottom_at": "Γ", "distance_to_the_next_conduction_band_eV": 0.0, "hole_mass_mₑ": 6.3, "hole_masses_by_direction_mₑ": {"along a": 3.6, "along b": 5.7, "normal to the ab plane": 45}, "hole_mass_within_layers_mₑ": 4.4, "hole_density_of_states_mass_mₑ": 5.0, "effective_density_of_valence_states_at_300_K_per_cm3": 2.8e+20, "valence_top_at": "zone-boundary point k = (0, 0, 0.5)", "distance_to_the_next_valence_band_eV": 0.0}, "ground_state": {"method": "r²SCAN+rVV10", "program": "dft", "energy_above_hull_meV_per_atom": 0, "magnetic_order": "none"}, "notes_on_the_results": {"notes": ["The valence band comes within 0.02 eV of its top at Γ too.", "The remaining notes are on the crystal's structure and ground state.", "The crystal's relaxation moved far from the starting structure.", "Its volume ends 5% smaller than in the measured structure from which it began. The calculation leaves out thermal and zero-point expansion.", "The ground state's band edges weren't searched for again with spin–orbit coupling, so its gap with that may be too wide."], "on_the_method": {"known_error": "We have no test on bands as narrow as its holes', whose masses depend strongly on the functional, and whose real carriers often hop as small polarons."}}, "run_times": {"this_property": ["r²SCAN+rVV10 single point with band energies, 7 runs (78 atoms, 9 k-points): from 36 s (bands at 17 k-points) to 9.1 min (bands at 260 k-points) on 16 vCPUs (Intel Xeon), summing to 37 min.", "BoltzTraP2, band interpolation and Boltzmann transport (78 atoms, 31 bands, 373 irreducible k-points): 5 s on 4 vCPUs (Intel Xeon).", "Together these used 9.9 vCPU-hours."]}}